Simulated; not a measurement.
{"formula": "Fe6Si", "space_group": "R-3m", "property": "magnetic ground state among collinear orders", "method": {"name": "r²SCAN", "program": "dft", "known_error": "On metals of V to Ni other than oxides and halides in our tests, it told rightly whether a magnet has a net moment or is an antiferromagnet in 82 of 96, made strong magnets' net moments 14% too large on average, and gave moments to 13 of 22 that have no magnetic order. Its competing phases and elements may have used one too. Put on one zero, their energies agreed within 0.13 meV per atom in nine of ten, but about one magnetic run in fifty ended in another state."}, "notes": ["The moments are spins alone, and a site's is that within a sphere whose radius is about 0.4 of its atom's shortest bond.", "A label such as Fe1 counts that element's sites, in the structure's order.", "Moments that are too large can reverse the polarisation's sign, as they do in iron.", "r²SCAN puts the magnetic metals Cr, Fe and Co too low in energy beside many of their compounds, so one that has been made can seem unstable, most of all where that element is among its competing phases.", "In our tests r²SCAN made most magnetic metals' net moments too large, a few by over half. A weak moment can be several times too large, and even a large one may not be real."], "caution": "Some of these results are doubtful; see the notes after them.", "structure": {"cell": {"a": 4.026, "c": 17.177}, "sites": [["Fe", "6c", 0, 0, 0.1437], ["Fe", "6c", 0, 0, 0.285], ["Fe", "6c", 0, 0, 0.4267], ["Si", "3a", 0, 0, 0]], "relaxed_in": "r²SCAN", "starting_structure": "a guess, made by putting other elements into another crystal's structure, and relaxing or resizing it with learned potentials"}, "values": {"magnetic_order": "ferromagnetic", "kind_of_order_is_decided_in_this_method": true, "net_moment_μB_per_formula_unit": 14.84, "magnetisation_T": 2.15, "site_moments_μB": {"Fe1": 2.7, "Fe2": 2.44, "Fe3": 2.67, "Si": -0.11}, "spin_polarisation_at_fermi_level_percent": -45, "list_of_orders": [{"order": "parallel spins", "energy_meV_per_magnetic_atom": 0}, {"order": "spins opposed in none of the Fe1–Fe2 pairs at 2.43 Å, all of the Fe2–Fe3 pairs at 2.43 Å, none at 2.45 Å and none of the Fe1–Fe3 pairs at 2.48 Å", "energy_meV_per_magnetic_atom": 55}, {"order": "spins opposed in none of the Fe1–Fe2 pairs at 2.43 Å, none of the Fe2–Fe3 pairs at 2.43 Å, 1/3 at 2.45 Å and 1/3 of the Fe1–Fe3 pairs at 2.48 Å", "energy_meV_per_magnetic_atom": 140}, {"order": "spins opposed in all of the Fe1–Fe2 pairs at 2.43 Å, none of the Fe2–Fe3 pairs at 2.43 Å, none at 2.45 Å and none of the Fe1–Fe3 pairs at 2.48 Å", "energy_meV_per_magnetic_atom": 186}]}, "ground_state": {"method": "r²SCAN", "program": "dft", "energy_above_hull_meV_per_atom": 3}, "notes_on_the_results": {"notes": ["By their coarse meshes of k-points, the list's energies can be several meV off.", "The polarisation is averaged over about 0.1 eV, and is negative since it favours the minority spin.", "This is the lowest state found from 34 collinear starts. The list's distances and energies, per Fe, are from rougher runs with fewer k-points, on the structure relaxed from parallel spins. With the two compared states relaxed and with the full k-points, the best other state lies 52 meV per Fe higher. The list leaves out further states, from +165 up."]}}